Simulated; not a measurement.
{"formula": "SrYCuSi3", "space_group": "Fmmm", "property": "electric field gradients and quadrupole couplings", "method": {"name": "r²SCAN", "program": "dft", "known_error": "In our tests on 74 crystals, 83 quadrupole couplings of various elements lay typically 10% from the measured ones, and within 25% four times in five, though small ones can be far off."}, "notes": ["The gradients are for atoms at rest. Vzz is the tensor's principal value of largest size. A coupling is the size of eQVzz/h, for the isotope's tabulated quadrupole moment Q (Stone, IAEA, INDC(NDS)-0833, 2021). A site's number counts its element's sites in the structure's order."], "caution": "Some of these results are doubtful; see the notes after them.", "values": {"sites": {"Sr": {"Vzz_1e21_V_per_m2": 0.5, "asymmetry": 0.05, "isotope": "87Sr", "quadrupole_coupling_size_MHz": 3.65, "highest_NQR_line_MHz": 0.609}, "Y": {"Vzz_1e21_V_per_m2": -2.03, "asymmetry": 0.01}, "Cu": {"Vzz_1e21_V_per_m2": 3.65, "asymmetry": 0.01, "Vzz_axis": "along b", "isotope": "63Cu", "quadrupole_coupling_size_MHz": 19.4, "highest_NQR_line_MHz": 9.72}, "Si1": {"Vzz_1e21_V_per_m2": 2.32, "asymmetry": 0.43}, "Si2": {"Vzz_1e21_V_per_m2": -1.79, "asymmetry": 0.88}}}, "structure": {"cell": {"a": 8.047, "b": 8.622, "c": 14.138}, "sites": [["Sr", "8f", 0.25, 0.25, 0.25], ["Y", "8h", 0, 0.2406, 0], ["Cu", "8i", 0, 0, 0.334], ["Si", "8i", 0, 0, 0.164], ["Si", "16n", 0.2423, 0, 0.4179]], "relaxed_in": "r²SCAN", "starting_structure": "a calculated one from the Open Quantum Materials Database"}, "ground_state": {"method": "r²SCAN", "program": "dft", "energy_above_hull_meV_per_atom": 51, "magnetic_order": "none"}, "notes_on_the_results": {"notes": ["By Löwdin's projections, Cu's d orbitals hold 9.70 electrons, and dxy + dx²−y² − (dxz + dyz)/2 − dz² is −0.06, with z along the axis of Vzz. These counts move charge from anions to cations, so they compare only between sites with like neighbours, and to about 0.03 electron. A positive imbalance makes Vzz more positive, but uneven p orbitals, which aren't counted, often outweigh it.", "At Sr, Y, Si1 and Si2, a coarser mesh of k-points may change the gradient by up to a quarter, or by 0.04 × 10²¹ V/m² where it is small.", "Where the asymmetry is near 1, Vzz's sign and axis say little."]}, "run_times": {"this_property": ["r²SCAN single point with electric field gradients, 2 runs (12 atoms): 9 s (360 k-points) and 12 s (864 k-points) on 16 vCPUs (AMD EPYC).", "r²SCAN single point (12 atoms, 360 k-points): 9 s on 16 vCPUs (AMD EPYC).", "Together these used 8.0 vCPU-minutes."]}}